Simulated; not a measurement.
{"formula": "CaBi6V4O20", "space_group": "P-1", "property": "point defect", "of": {"defect": "Pb on Bi's site", "site": ["Bi", "2i", 0.1975, 0.7113, 0.6714]}, "method": {"name": "HSE06 supercell at one k-point, with the atoms held where r²SCAN left them after a search in PBEsol, and corrected for its size", "program": "VASP 6.6.1, with our DFT code for the band gap and the permittivities, and pydefect 0.10.1 for the correction"}, "notes": ["Spin–orbit coupling is left out, and could move a level in the 6p shell of Pb by half an eV or more, though hardly one in its 6s shell.", "Only the nearest neighbours are listed, so longer bonds may be left out.", "In such a compound of Bi and V, HSE06's gap may be too wide as well as too narrow, and the levels' depths err with it.", "The remaining notes are on the crystal's structure and ground state.", "With spin–orbit coupling a gap in r²SCAN is usually too narrow, so it needn't be nearer the real one than the gap without."], "caution": "The crystal's structure or ground state is in some doubt; see the notes after the results.", "structure": {"cell": {"a": 7.069, "b": 7.882, "c": 9.441, "alpha": 106.35, "beta": 94.35, "gamma": 112.91}, "sites": [["Ca", "1a", 0, 0, 0], ["Bi", "2i", 0.1975, 0.7113, 0.6714], ["Bi", "2i", 0.3491, 0.1334, 0.5214], ["Bi", "2i", 0.4205, 0.7896, 0.0699], ["V", "2i", 0.0553, 0.2704, 0.7635], ["V", "2i", 0.3363, 0.3845, 0.2543], ["O", "2i", 0.0611, 0.8052, 0.4214], ["O", "2i", 0.0961, 0.2243, 0.2652], ["O", "2i", 0.1181, 0.8355, 0.1341], ["O", "2i", 0.1653, 0.5232, 0.8351], ["O", "2i", 0.2462, 0.1882, 0.7595], ["O", "2i", 0.3366, 0.9094, 0.8939], ["O", "2i", 0.3449, 0.2925, 0.0697], ["O", "2i", 0.3565, 0.6188, 0.3082], ["O", "2i", 0.4488, 0.9651, 0.6286], ["O", "2i", 0.4675, 0.6226, 0.6332]], "relaxed_in": "r²SCAN", "starting_structure": "a calculated one from the Materials Cloud three-dimensional crystals database, as copied in the data set Massive Atomic Diversity"}, "values": {"host_band_gap_eV": 3.98, "stable_charges": [1, -1], "transition_levels": [{"charges": "+1/-1", "above_valence_band_eV": 0.95, "below_conduction_band_eV": 3.03}]}, "ground_state": {"method": "r²SCAN", "program": "our DFT code", "energy_above_hull_meV_per_atom": 0, "magnetic_order": "none"}, "notes_on_the_results": {"notes": ["Charges from +1 to −1 were calculated, in a supercell of 93 atoms whose images lie 10.5 Å apart. There, at one mean-value k-point, away from Γ, VASP relaxed eleven defect structures with PBEsol, and then, with r²SCAN, the best at each charge that the defect held. A relaxation stops, often at its first step in the second functional, once it is predicted to gain under 4 meV more in the first or 8 meV in the second, and that gain is counted. One that runs out of steps may have up to 50 meV left. The size correction (after Kumagai and Oba) uses a static permittivity of 23 to 79 by axis. Of three sites it is on the one that is lowest at a charge of −1, by 0.04 and 0.12 eV in PBEsol. Its other charges were started only there, and on another site its levels may differ.", "VASP then ran HSE06 on four of the defect's structures and on the perfect cell, with the atoms held. Those are the states that were stable in r²SCAN or might become so, and the hybrid hasn't tested any other charge. The valence-band top is the perfect cell's highest level, moved by r²SCAN's step from its k-point to the true top, and the gap of 4.0 eV is HSE06's by our DFT code. These values leave out spin–orbit coupling, which narrows the ground state's gap by 0.16 eV.", "As the Fermi level rises through the gap, the defect's charge goes from +1 to −1. (+1/−1) lies 0.95 eV above the valence-band top and 3.03 eV below the conduction-band bottom. It takes more than one electron at once (negative U), and there the charge 0 lies 0.19 eV higher.", "Counting from the valence-band top, the study from r²SCAN's energies, in the same gap, has (+1/−1) at 0.98 eV.", "At a charge of −1, it has 5 O at 2.30 to 2.57 Å, where Bi had 5 O at 2.11 to 2.40 Å. At a charge of +1, it has 5 O at 2.12 to 2.24 Å, where Bi had 5 O at 2.11 to 2.40 Å.", "The remaining notes are on the crystal's structure and ground state.", "The ground state's band edges weren't searched for again with spin–orbit coupling, so its gap with that may be too wide.", "Without spin–orbit coupling, a wide gap in r²SCAN of an oxide of Bi is typically within about 10% of the measured edge of absorption."], "on_the_method": {"known_error": "Only two deep acceptors' levels were checked, which were 0.06 and 0.13 eV deeper than measured."}}, "run_times": {"this_property": ["Our DFT code, r²SCAN single point (31 atoms, 24 k-points): 11 s on 16 vCPUs (AMD EPYC).", "Our DFT code, HSE06 single point with band energies (31 atoms, 18 k-points, bands at 4 k-points): 3.7 min on 16 vCPUs (AMD EPYC).", "Our DFT code, r²SCAN single point with band energies (31 atoms, 48 k-points, bands at 4 k-points): 14 s on 16 vCPUs (AMD EPYC).", "Our DFT code, r²SCAN DFPT Γ-point phonons, permittivity and Born charges with their ground state (31 atoms, 24 k-points, further k-points of its own for the field's response): 2.0 min on 16 vCPUs (AMD EPYC).", "Our DFT code, r²SCAN DFPT Γ-point phonons with their ground state (31 atoms, 100 k-points): 6.3 min on 16 vCPUs (AMD EPYC).", "pydefect, finite-size charge corrections, 19 runs: 2 to 6 s each on 4 vCPUs (AMD EPYC), summing to 60 s.", "Its runs, timed or not, include those on the perfect crystal, and the semilocal search for the defect's structures."]}}